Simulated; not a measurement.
{"formula": "C19H13CoNO5", "space_group": "C2/c", "property": "electric field gradients and quadrupole couplings", "method": {"name": "r²SCAN+rVV10", "program": "dft", "known_error": "In our tests on 74 crystals, none a known magnet or with a U, 83 quadrupole couplings lay typically 10% from the measured ones, but small ones can be far off, and in four salts with nearly degenerate d orbitals Fe's Mössbauer splittings were mostly 1.6 to 3 times too large."}, "notes": ["The gradients are for atoms at rest. Vzz is the tensor's principal value of largest size. A coupling is the size of eQVzz/h, for the isotope's tabulated quadrupole moment Q (Stone, IAEA, INDC(NDS)-0833, 2021). A site's number counts its element's sites in the structure's order.", "The gradients are those of the magnetic state, whose order, uneven filling of the orbitals or slight distortion can give a site a gradient or an asymmetry that the structure's symmetry forbids. Where it makes a site's atoms differ, the largest is given. An NQR line leaves out the hyperfine field of that order, which would split it.", "Our tests had no ²H, and no ¹⁴N in a molecule. Where water or a CH₃, NH₃ or NH₄ group turns, a measured coupling is an average, and can be far smaller.", "The remaining notes are on the crystal's structure and ground state.", "Without a U, the gap in r²SCAN+rVV10 of a compound with moments on an open d shell can be several times too narrow.", "r²SCAN+rVV10 can choose the wrong magnetic order, or give one to a crystal that really has none."], "structure": {"cell": {"a": 12.886, "b": 17.83, "c": 7.105, "beta": 116.73}, "sites": [["N", "4e", 0, 0.132, 0.25], ["H", "4e", 0, 0.5882, 0.25], ["H", "8f", 0.0744, 0.2316, 0.6623], ["H", "8f", 0.1735, 0.1334, 0.3293], ["H", "8f", 0.1771, 0.3822, 0.2934], ["H", "8f", 0.1777, 0.4826, 0.7997], ["H", "8f", 0.182, 0.2729, 0.326], ["H", "8f", 0.1628, 0.3581, 0.762], ["Co", "4a", 0, 0, 0], ["C", "4e", 0, 0.2877, 0.25], ["C", "4e", 0, 0.3701, 0.25], ["C", "4e", 0, 0.5274, 0.25], ["C", "8f", 0.0995, 0.169, 0.296], ["C", "8f", 0.0991, 0.4106, 0.2767], ["C", "8f", 0.1005, 0.246, 0.2929], ["C", "8f", 0.0992, 0.4883, 0.2777], ["C", "8f", 0.143, 0.103, 0.8778], ["C", "8f", 0.1518, 0.24, 0.8096], ["C", "8f", 0.2007, 0.1784, 0.9415], ["C", "8f", 0.2006, 0.3109, 0.867], ["O", "4e", 0, 0.0572, 0.25], ["O", "8f", 0.0997, 0.0874, 0.6846], ["O", "8f", 0.1409, 0.0626, 0.0218]], "relaxed_in": "r²SCAN+rVV10", "starting_structure": "a measured one from the Crystallography Open Database"}, "values": {"sites": {"N": {"Vzz_1e21_V_per_m2": 5.49, "asymmetry": 0.5, "isotope": "14N", "quadrupole_coupling_size_MHz": 2.71, "highest_NQR_line_MHz": 2.37}, "H1": {"Vzz_1e21_V_per_m2": 2.89, "asymmetry": 0.07, "isotope": "2H", "quadrupole_coupling_size_MHz": 0.2, "highest_NQR_line_MHz": 0.153}, "H2": {"Vzz_1e21_V_per_m2": 2.88, "asymmetry": 0.05, "isotope": "2H", "quadrupole_coupling_size_MHz": 0.199, "highest_NQR_line_MHz": 0.152}, "H3": {"Vzz_1e21_V_per_m2": 2.84, "asymmetry": 0.09, "isotope": "2H", "quadrupole_coupling_size_MHz": 0.196, "highest_NQR_line_MHz": 0.152}, "H4": {"Vzz_1e21_V_per_m2": 2.88, "asymmetry": 0.07, "isotope": "2H", "quadrupole_coupling_size_MHz": 0.199, "highest_NQR_line_MHz": 0.152}, "H5": {"Vzz_1e21_V_per_m2": 2.76, "asymmetry": 0.07, "isotope": "2H", "quadrupole_coupling_size_MHz": 0.191, "highest_NQR_line_MHz": 0.146}, "H6": {"Vzz_1e21_V_per_m2": 2.88, "asymmetry": 0.07, "isotope": "2H", "quadrupole_coupling_size_MHz": 0.199, "highest_NQR_line_MHz": 0.153}, "H7": {"Vzz_1e21_V_per_m2": 2.86, "asymmetry": 0.05, "isotope": "2H", "quadrupole_coupling_size_MHz": 0.198, "highest_NQR_line_MHz": 0.15}, "Co": {"Vzz_1e21_V_per_m2": -11.2, "asymmetry": 0.39, "Vzz_axis": "at 86° to its shortest bond (to O)", "isotope": "59Co", "quadrupole_coupling_size_MHz": 114, "highest_NQR_line_MHz": 24.0}, "C1": {"Vzz_1e21_V_per_m2": 3.35, "asymmetry": 0.12}, "C2": {"Vzz_1e21_V_per_m2": 2.33, "asymmetry": 0.65}, "C3": {"Vzz_1e21_V_per_m2": 3.18, "asymmetry": 0.17}, "C4": {"Vzz_1e21_V_per_m2": -3.27, "asymmetry": 0.42}, "C5": {"Vzz_1e21_V_per_m2": 2.89, "asymmetry": 0.22}, "C6": {"Vzz_1e21_V_per_m2": 2.58, "asymmetry": 0.14}, "C7": {"Vzz_1e21_V_per_m2": 3.37, "asymmetry": 0.07}, "C8": {"Vzz_1e21_V_per_m2": 3.42, "asymmetry": 0.32}, "C9": {"Vzz_1e21_V_per_m2": 3.11, "asymmetry": 0.06}, "C10": {"Vzz_1e21_V_per_m2": 2.79, "asymmetry": 0.27}, "C11": {"Vzz_1e21_V_per_m2": 2.96, "asymmetry": 0.1}, "O1": {"Vzz_1e21_V_per_m2": 26.1, "asymmetry": 0.47, "isotope": "17O", "quadrupole_coupling_size_MHz": 16.2, "highest_NQR_line_MHz": 4.66}, "O2": {"Vzz_1e21_V_per_m2": -12.0, "asymmetry": 0.68, "isotope": "17O", "quadrupole_coupling_size_MHz": 7.45, "highest_NQR_line_MHz": 2.08}, "O3": {"Vzz_1e21_V_per_m2": -12.5, "asymmetry": 0.68, "isotope": "17O", "quadrupole_coupling_size_MHz": 7.72, "highest_NQR_line_MHz": 2.15}}}, "ground_state": {"method": "r²SCAN+rVV10", "program": "dft", "energy_above_hull_meV_per_atom": 227, "magnetic_order": "antiferromagnetic"}, "notes_on_the_results": {"notes": ["By Löwdin's projections, Co's d orbitals hold 7.24 electrons, and dxy + dx²−y² − (dxz + dyz)/2 − dz² is −0.40, with z along the axis of Vzz. These counts move charge from anions to cations, so they compare only between sites with like neighbours, and to about 0.03 electron. A positive imbalance makes Vzz more positive, but uneven p orbitals, which aren't counted, often outweigh it."]}, "run_times": {"this_property": ["r²SCAN+rVV10 single point with electric field gradients (78 atoms, 60 k-points, spin-polarised): 4.0 min on 16 vCPUs (AMD EPYC).", "r²SCAN+rVV10 single point (78 atoms, 60 k-points, spin-polarised): 4.2 min on 16 vCPUs (AMD EPYC).", "Together these used 2.2 vCPU-hours."]}}